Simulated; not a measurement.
{"formula": "Rb2SnSb", "space_group": "Pbcm", "property": "orbital make-up of the electronic states", "method": {"name": "r²SCAN+rVV10, with Löwdin's projections of the states", "program": "our DFT code", "known_error": "In our tests on 61 crystals, our DFT code and VASP agreed within 0.05 eV on a centre and 1 point on a share nine times in ten, but another choice of orbitals often changes a share by 10 to 60% of itself, and typically moves a centre by 0.1 eV, or by 0.3 for an early metal's d and 0.7 for a metal's p."}, "notes": ["Our DFT code projects the states on free atoms' orbitals, made orthogonal by Löwdin's method, and our own script averages over energy, so counts and shares are approximate.", "A shell's centre is the mean energy of the middle 80% of its filled states, over all its element's atoms, and its marks are the means around their 10% and 90% points. Its count includes its share of the bonds, so a formally empty shell has one too.", "Energies are from the Fermi level, and states are counted down to −17 eV. A shell may have gaps between its marks, so its centre is a mean and needn't be a level. Weight in a distant band can pull a mark far out, and the centre too.", "Densities of states are of both spins, and are converged to about 5%, except beside narrow peaks and in dips. Those at the Fermi level are averaged over about 0.1 eV, so beside a steep edge they take in its tail.", "The empty d shell of Rb isn't projected on, though those of Ca, Sr and Ba are. So the other atoms' figures take in part of that weight, and can read up to about a fifth higher than they would beside one of those three.", "The rest of the states lies in shells that aren't named, such as most elements' outer s, or in no orbital, as between the atoms. Most metals' empty p shells aren't projected on, so their neighbours' counts and shares take in part of that weight.", "These states are calculated without spin–orbit coupling, which would split Rb 4p, Sb 5p and Sn 5p."], "caution": "The crystal's structure or ground state is in some doubt; see the notes after the results.", "structure": {"cell": {"a": 6.976, "b": 13.601, "c": 6.477}, "sites": [["Rb", "4d", 0.109, 0.1603, 0.25], ["Rb", "4d", 0.3315, 0.4864, 0.25], ["Sn", "4c", 0.5933, 0.25, 0], ["Sb", "4d", 0.1717, 0.8858, 0.25]], "relaxed_in": "r²SCAN+rVV10", "starting_structure": "a calculated one, made by putting other elements into a structure from the Materials Project or the Crystallography Open Database and relaxing it with the learned potential PET-OMat"}, "values": {"filled_shells": {"Rb 4p": {"electrons_per_atom": 6.0, "centre_eV": -13.07, "lower_mark_eV": -13.3, "upper_mark_eV": -12.9}, "Sn 5s": {"electrons_per_atom": 1.7, "centre_eV": -7.23, "lower_mark_eV": -10.4, "upper_mark_eV": -3.2}, "Sn 5p": {"electrons_per_atom": 2.7, "centre_eV": -2.8, "lower_mark_eV": null, "upper_mark_eV": -1.1}, "Sb 5s": {"electrons_per_atom": 1.7, "centre_eV": -9.25, "lower_mark_eV": -10.5, "upper_mark_eV": -6.7}, "Sb 5p": {"electrons_per_atom": 4.1, "centre_eV": -2.33, "lower_mark_eV": -5.0, "upper_mark_eV": -1.3}}, "states_at_the_fermi_level_per_eV_per_atom": 0.12, "mean_states_per_eV_per_atom_in_ranges_from_the_fermi_level": {"−1.5 to 0 eV": 0.2, "−0.3 to 0 eV": 0.087, "0 to 0.3 eV": 0.22, "0 to 1.5 eV": 0.5}, "shares_at_the_fermi_level_percent": {"Sn 5p": 54, "Sb 5p": 18, "Sn 5s": 6, "Sb 5s": 1, "the rest": 21}, "states_at_the_fermi_level_per_eV_per_atom_of_its_element": {"Sn 5s": 0.028, "Sn 5p": 0.27, "Sb 5s": 0.003, "Sb 5p": 0.092}}, "ground_state": {"method": "r²SCAN+rVV10", "program": "our DFT code", "energy_above_hull_meV_per_atom": 0, "magnetic_order": "none"}, "notes_on_the_results": {"notes": ["Part of Sn 5p lies far down, among the s bands, which pull its lower mark down to −7.9 eV, so that isn't given as a value.", "Within 1.5 eV of the Fermi level the density of states, per eV and atom and averaged over about 0.1 eV, is highest (0.78) at the lower end of that range. Within 1.5 eV of the Fermi level it is lowest (0.086) at −0.20 eV.", "The remaining notes are on the crystal's structure and ground state.", "The ground state's bands, in r²SCAN+rVV10, touch or overlap only slightly, and that functional can close a real gap."]}, "run_times": {"this_property": ["Our DFT code, r²SCAN+rVV10 single point with density of states (16 atoms, 90 k-points, 500-point k-mesh for the density of states): 1.7 min on 16 vCPUs (Intel Xeon)."]}}